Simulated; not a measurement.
{"formula": "Y8NiSe4S3", "space_group": "R-3m", "property": "orbital make-up of the electronic states", "method": {"name": "r²SCAN, with Löwdin's projections of the states", "program": "our DFT code", "known_error": "In our tests on 61 crystals, our DFT code and VASP agreed within 0.05 eV on a centre and 1 point on a share nine times in ten, but another choice of orbitals often changes a share by 10 to 60% of itself, and typically moves a centre by 0.1 eV, or by 0.3 for an early metal's d and 0.7 for a metal's p."}, "notes": ["Our DFT code projects the states on free atoms' orbitals, made orthogonal by Löwdin's method, and our own script averages over energy, so counts and shares are approximate.", "A shell's centre is the mean energy of the middle 80% of its filled states, over all its element's atoms, and its marks are the means around their 10% and 90% points. Its count includes its share of the bonds, so a formally empty shell has one too.", "Energies are from the Fermi level, and states are counted down to −12 eV, or −17 for Y 4d, Se 4p and S 3p. A shell may have gaps between its marks, so its centre is a mean and needn't be a level. Weight in a distant band can pull a mark far out, and the centre too.", "Densities of states are of both spins, and are converged to about 5%, except beside narrow peaks and in dips. Those at the Fermi level are averaged over about 0.1 eV, so beside a steep edge they take in its tail.", "The rest of the states lies in shells that aren't named, such as most elements' outer s, or in no orbital, as between the atoms. Most metals' empty p shells aren't projected on, so their neighbours' counts and shares take in part of that weight.", "The d shell of Y is wide enough to take in part of the neighbours' states, so its weight in the filled states and at the Fermi level can be too high.", "These states are calculated without spin–orbit coupling, which would split Se 4p."], "structure": {"cell": {"a": 7.992, "c": 19.869}, "sites": [["Y", "6c", 0, 0, 0.2559], ["Y", "18h", 0.1592, 0.8408, 0.0754], ["Ni", "3a", 0, 0, 0], ["Se", "3b", 0, 0, 0.5], ["Se", "9d", 0.5, 0, 0.5], ["S", "9e", 0.5, 0, 0]], "relaxed_in": "r²SCAN", "starting_structure": "a calculated one from the Alexandria database"}, "values": {"filled_shells": {"Y 4d": {"electrons_per_atom": 2.1, "centre_eV": null, "lower_mark_eV": null, "upper_mark_eV": -0.4}, "Ni 3d": {"electrons_per_atom": 8.8, "centre_eV": -2.24, "lower_mark_eV": -2.4, "upper_mark_eV": -2.0}, "Se 4p": {"electrons_per_atom": 4.7, "centre_eV": -4.76, "lower_mark_eV": -6.0, "upper_mark_eV": -3.7}, "S 3p": {"electrons_per_atom": 4.7, "centre_eV": -5.39, "lower_mark_eV": -6.3, "upper_mark_eV": -4.4}}, "states_at_the_fermi_level_per_eV_per_atom": 0.33, "mean_states_per_eV_per_atom_in_ranges_from_the_fermi_level": {"−1.5 to 0 eV": 0.33, "−0.3 to 0 eV": 0.31, "0 to 0.3 eV": 0.49, "0 to 1.5 eV": 0.5}, "shares_at_the_fermi_level_percent": {"Y 4d": 78, "Se 4p": 6, "S 3p": 2, "Ni 3d": 2, "the rest": 13}, "states_at_the_fermi_level_per_eV_per_atom_of_its_element": {"Y 4d": 0.51, "Ni 3d": 0.1, "Se 4p": 0.074, "S 3p": 0.04}}, "ground_state": {"method": "r²SCAN", "program": "our DFT code", "energy_above_hull_meV_per_atom": 4, "magnetic_order": "none"}, "notes_on_the_results": {"notes": ["Part of Y 4d lies far down, among the s bands, which pull its lower mark down to −9.9 eV, and can pull its centre too, which comes out at −3.30 eV, so neither is given as a value.", "Within 1.5 eV of the Fermi level the density of states, per eV and atom and averaged over about 0.1 eV, is highest (0.82) at the upper end of that range. Unaveraged, it is under 0.002, as in a gap or a very light band, from about −2.09 to −1.19 eV."]}, "run_times": {"this_property": ["Our DFT code, r²SCAN single point with density of states (16 atoms, 6×6×6 k-mesh, 10×10×10 k-mesh for the density of states): 38 s on 16 vCPUs (AMD EPYC)."]}}